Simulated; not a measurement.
{"formula": "Bi3AsS3", "space_group": "P2_1/m", "property": "large polarons", "method": {"name": "r²SCAN+rVV10, by Fröhlich's model and Feynman's solution of it, from the band masses, the Born charges and the vibrations at Γ, with the response to a field in r²SCAN", "program": "dft", "known_error": "In our tests on six simple semiconductors and halides, the electrons' coupling lay within 20% of the value that follows from measurements in five (listed by Devreese, arXiv:cond-mat/0004497) and was half of it in CuCl (whose measured phonon we took from memory), and holes, edges of d or f bands and compounds of Pb, Bi or Po weren't tested."}, "notes": ["The values leave out spin–orbit coupling.", "The remaining notes are on the crystal's structure and ground state.", "Without spin–orbit coupling, the gap in r²SCAN+rVV10 of a compound of Pb, Bi or Po can be far wider than the real one, as it is in PbTe and Bi₂Te₃.", "With spin–orbit coupling a gap in r²SCAN+rVV10 is usually too narrow, so it needn't be nearer the real one than the gap without."], "caution": "Some of these results are doubtful; see the notes after them.", "structure": {"cell": {"a": 8.153, "b": 4.124, "c": 11.46, "beta": 100.09}, "sites": [["Bi", "2e", 0.093, 0.25, 0.3542], ["Bi", "2e", 0.6017, 0.25, 0.352], ["Bi", "2e", 0.7271, 0.25, 0.9003], ["As", "2e", 0.663, 0.25, 0.6447], ["S", "2e", 0.0447, 0.25, 0.1235], ["S", "2e", 0.1647, 0.25, 0.628], ["S", "2e", 0.5217, 0.25, 0.1249]], "relaxed_in": "r²SCAN+rVV10", "starting_structure": "a calculated one from the Alexandria database"}, "values": {"electron_frohlich_coupling": null, "electron_polaron_binding_meV": null, "electron_polaron_mass_m_e": null, "hole_frohlich_coupling": null, "hole_polaron_binding_meV": null, "hole_polaron_mass_m_e": null, "mean_longitudinal_polar_phonon_meV": null}, "ground_state": {"method": "r²SCAN+rVV10", "program": "dft", "energy_above_hull_meV_per_atom": 66, "magnetic_order": "none"}, "notes_on_the_results": {"notes": ["A vibration at Γ is imaginary, at 48i cm⁻¹, so the crystal would distort. That vibration's kinetic energy is 36% S, 34% Bi and 30% As. The model can't be solved with that vibration. ε∞, which doesn't depend on the vibrations, is 24.09.", "The remaining notes are on the crystal's structure and ground state.", "The crystal's relaxation moved far from the starting structure."]}, "run_times": {"this_property": ["r²SCAN+rVV10 finite-difference Γ-point phonons with their ground state (14 atoms, 100 k-points): 7.2 min on 16 vCPUs (AMD EPYC).", "r²SCAN DFPT permittivity and Born charges with their ground state (14 atoms, 100 k-points, 384-point k-mesh for the density and further k-points of its own for the field's response): 3.4 min on 16 vCPUs (AMD EPYC).", "r²SCAN+rVV10 single point with band energies, 4 runs (14 atoms, 60 k-points): from 7 s (bands at 17 k-points) to 18 s (bands at 197 k-points) on 16 vCPUs (AMD EPYC), summing to 51 s.", "r²SCAN+rVV10 single point with band energies, 2 runs (14 atoms, 60 k-points, bands at 1 k-point): 17 to 21 s each on 4 vCPUs (AMD EPYC).", "Together these used 3.1 vCPU-hours."]}}